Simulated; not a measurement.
{"formula": "VN", "space_group": "I4_1md", "property": "electric field gradients and quadrupole couplings", "method": {"name": "r²SCAN", "program": "dft", "known_error": "In our tests on 74 crystals, 83 quadrupole couplings of various elements lay typically 10% from the measured ones, and within 25% four times in five, though small ones can be far off."}, "notes": ["The gradients are for atoms at rest. Vzz is the tensor's principal value of largest size. A coupling is the size of eQVzz/h, for the isotope's tabulated quadrupole moment Q (Stone, IAEA, INDC(NDS)-0833, 2021)."], "caution": "The crystal's structure or ground state is in some doubt; see the notes after the results.", "values": {"sites": {"V": {"Vzz_1e21_V_per_m2": -1.33, "asymmetry": 0.01, "Vzz_axis": "at right angles to c", "isotope": "51V", "quadrupole_coupling_size_MHz": 1.68, "highest_NQR_line_MHz": 0.36}, "N": {"Vzz_1e21_V_per_m2": -0.69, "asymmetry": 0.39, "isotope": "14N", "quadrupole_coupling_size_MHz": 0.341, "highest_NQR_line_MHz": 0.289}}}, "structure": {"cell": {"a": 2.672, "c": 9.495}, "sites": [["V", "4a", 0, 0, 0], ["N", "4a", 0, 0, 0.4177]], "relaxed_in": "r²SCAN", "starting_structure": "a guess, made by putting other elements into a known structure and scaling its cell"}, "ground_state": {"method": "r²SCAN", "program": "dft", "energy_above_hull_meV_per_atom": 26, "magnetic_order": "none"}, "notes_on_the_results": {"notes": ["Among the atoms of V, Vzz lies along 2 different directions.", "By Löwdin's projections, V's d orbitals hold 3.74 electrons, and dxy + dx²−y² − (dxz + dyz)/2 − dz² is −0.06, with z along the axis of Vzz. These counts move charge from anions to cations, so they compare only between sites with like neighbours, and to about 0.03 electron. A positive imbalance makes Vzz more positive, but uneven p orbitals, which aren't counted, often outweigh it.", "The remaining notes are on the crystal's structure and ground state.", "The crystal lies 26 meV per atom above another structure of this formula, one from the Materials Project in space group P-6m2.", "In r²SCAN, a gap as narrow as this crystal's is often half the real one, or less."]}, "run_times": {"this_property": ["r²SCAN single point with electric field gradients (4 atoms, 1,125 k-points): 4 s on 4 vCPUs (AMD EPYC).", "r²SCAN single point (4 atoms, 1,125 k-points): 4 s on 4 vCPUs (AMD EPYC).", "Together these used 32 vCPU-seconds."]}}